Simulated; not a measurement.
{"formula": "CdPdBr5", "space_group": "C2/c", "property": "orbital make-up of the electronic states", "method": {"name": "r²SCAN+rVV10, with Löwdin's projections of the states", "program": "our DFT code", "known_error": "In our tests on 61 crystals, our DFT code and VASP agreed within 0.05 eV on a centre and 1 point on a share nine times in ten, but another choice of orbitals often changes a share by 10 to 60% of itself, and typically moves a centre by 0.1 eV, or by 0.3 for an early metal's d and 0.7 for a metal's p."}, "notes": ["Our DFT code projects the states on free atoms' orbitals, made orthogonal by Löwdin's method, and our own script averages over energy, so counts and shares are approximate.", "A shell's centre is the mean energy of the middle 80% of its filled states, over all its element's atoms, and its marks are the means around their 10% and 90% points. Its count includes its share of the bonds, so a formally empty shell has one too.", "In our tests against measurement (in arXiv:1505.05245 and arXiv:2007.11150), r²SCAN put the d states of Zn and Cd 1.6 to 3.2 eV too high.", "Energies are from the Fermi level, and states are counted down to −12 eV, or −17 for Cd 4d and Br 4p. A shell may have gaps between its marks, so its centre is a mean and needn't be a level. Weight in a distant band can pull a mark far out, and the centre too.", "Densities of states are of both spins, and are converged to about 5%, except beside narrow peaks and in dips. Those at the Fermi level are averaged over about 0.1 eV, so beside a steep edge they take in its tail.", "The rest of the states lies in shells that aren't named, such as most elements' outer s, or in no orbital, as between the atoms. Most metals' empty p shells aren't projected on, so their neighbours' counts and shares take in part of that weight.", "These states are calculated without spin–orbit coupling, which would split Br 4p."], "caution": "The crystal's structure or ground state is in some doubt; see the notes after the results.", "structure": {"cell": {"a": 9.822, "b": 8.593, "c": 9.991, "beta": 112.34}, "sites": [["Cd", "4e", 0, 0.0661, 0.25], ["Pd", "4c", 0.25, 0.25, 0], ["Br", "4e", 0, 0.7458, 0.25], ["Br", "8f", 0.0976, 0.3151, 0.1383], ["Br", "8f", 0.2076, 0.0304, 0.5172]], "relaxed_in": "r²SCAN+rVV10", "starting_structure": "a calculated one from the Alexandria database"}, "values": {"filled_shells": {"Cd 4d": {"electrons_per_atom": 10.0, "centre_eV": -8.0, "lower_mark_eV": -8.1, "upper_mark_eV": -7.8}, "Pd 4d": {"electrons_per_atom": 8.7, "centre_eV": -3.25, "lower_mark_eV": -4.8, "upper_mark_eV": -1.2}, "Br 4p": {"electrons_per_atom": 5.4, "centre_eV": -2.43, "lower_mark_eV": -4.7, "upper_mark_eV": -0.9}}, "states_at_the_fermi_level_per_eV_per_atom": 0.081, "mean_states_per_eV_per_atom_in_ranges_from_the_fermi_level": {"−1.5 to 0 eV": 0.95, "−0.3 to 0 eV": 0.1, "0 to 0.3 eV": 0.091, "0 to 1.5 eV": 0.29}, "shares_at_the_fermi_level_percent": {"Br 4p": 61, "Pd 4d": 35, "the rest": 4}, "states_at_the_fermi_level_per_eV_per_atom_of_its_element": {"Cd 4d": 0.001, "Pd 4d": 0.2, "Br 4p": 0.069}}, "ground_state": {"method": "r²SCAN+rVV10", "program": "our DFT code", "energy_above_hull_meV_per_atom": 47, "magnetic_order": "none"}, "notes_on_the_results": {"notes": ["Within 1.5 eV of the Fermi level the density of states, per eV and atom and averaged over about 0.1 eV, is highest (1.96) at −1.10 eV. It stays above half of that from −2.12 to −0.63 eV, which reaches beyond those 1.5 eV. Within 1.5 eV of the Fermi level it is lowest (0.050) at +0.05 eV.", "The remaining notes are on the crystal's structure and ground state.", "The ground state's bands, in r²SCAN+rVV10, touch or overlap only slightly, and that functional can close a real gap."]}, "run_times": {"this_property": ["Our DFT code, r²SCAN+rVV10 single point with density of states (14 atoms, 144 k-points, 847-point k-mesh for the density of states): 62 s on 16 vCPUs (Intel Xeon)."]}}